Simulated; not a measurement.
{"fragment": "SiH3", "formula": "SiH3", "covered_by": "Si*, 20 in the cell, or 12.6 a nm²", "face": "MnP-type RhSi(011)", "about": "Part of a network of reactions for the thermal atomic layer deposition of RhSi on itself. The slab was cut from the crystal at rev-vdW-DF2's lattice (a = 5.570, b = 3.107, c = 6.393 Å), and is 7.0 Å thick, with its lowest 50% of atoms held and Si outermost. In rev-vdW-DF2 it had the lowest surface energy of 38 endings of 9 low-index faces that aren't polar, each in its smallest cell, at chemical potentials midway between those of the film's equilibria with its two neighbouring solids. In rev-vdW-DF2's tests of this slab with Cl, CO and an adatom, a finer k-mesh than the energies' moved an energy of adsorption by up to 0.02 eV (1.2%), and more held layers by 0.05 eV (3.8%), where the percentages are of those energies' mean size. The film is taken to be this form of the crystal, though it may grow in another, or be amorphous.", "method": "Plane-wave PAW DFT in our DFT code. rev-vdW-DF2 made the structures and vibrations, from starts that learned potentials proposed, and r²SCAN+rVV10, optB88-vdW and RPBE are single points on those structures. optB88-vdW is close kin to rev-vdW-DF2, so their agreement shows little. RPBE has no dispersion, so it binds large fragments too weakly, to the slab and to each other. A star marks what is adsorbed. Energies are electronic, with no zero-point energy unless they say so. PET-MAD ran with D3 dispersion. The slab is Rh48Si48, with its lowest 48 atoms held, in a cell of 1.58 nm² by 25 Å, with a dipole correction. Its k-mesh is 2×2 shifted for structures and 2×2 shifted for energies, which are extrapolated from a Gaussian smearing of 0.2 eV. Each energy had a search for lower electronic states. rev-vdW-DF2's also tested for a magnet, and the other methods have spin only where it found one. In a bond or a structure the slab's atoms are marked (s) and the layer's (l), and z is from the slab's highest atom under the layer alone. Atoms count as bonded within 1.22 times the sum of their covalent radii plus 0.1 Å, and hollows of different stacking aren't told apart. Wavenumbers are with the slab held still, so by the reduced mass the stretch of a bond to one of its atoms is too low, by up to about half where that atom is much the lighter. The layer is held still too, so the stretch of a heavy atom's bond to one of its light atoms can be several times too low. The layer serves as the surface. Its atoms stay near their places in the lowest arrangement found in which all touch the slab, and none of the slab's moves by over about 1.8 Å. Each energy is taken against that layer alone. Whatever the equation names is added to the whole layer. Whether such a layer would form, or last at a process's temperature, isn't tested here.", "the_layer_alone_in_rev-vdW-DF2": {"copies_by_their_bonds": {"Si to 2 Rh and 1 Si": 8, "Si to 1 Rh and 1 Si": 7, "Si to 1 Si": 3, "Si to 2 Rh": 1, "Si to 1 Rh and 2 Si": 1}, "contacts_of_bonding_length_between_copies": {"Si–Si": 27}}, "known_errors": ["Against 9 binding energies of H, O and small molecules on Ru, Rh and Ir, derived from measurements, the mean absolute error was 0.33 eV (29% of the mean size) in rev-vdW-DF2, 0.49 (43%) in r²SCAN+rVV10, 0.33 (29%) in optB88-vdW and 0.29 (25%) in RPBE. In rev-vdW-DF2, all of them were too strong. RPBE's error is mostly that of NH₃ and two alkanes, which it binds too weakly or not at all. In rev-vdW-DF2, 7 differences between them of over 0.2 eV (0.61 on average) were 25% off, and 100% had the right sign. So rev-vdW-DF2 missed our pass mark (0.2 eV and 25%, with differences under 50% off and 85% right in sign). Trends between faces are barely tested. No measured case had a halogen, a precursor or a large ligand, or was on Mo or a compound.", "That check is of clean faces. Among spectators only two values were checked, water's binding among O on Ru and CO's barrier to burning among O on Rh (with 0.44 of a layer, against the measured 0.5), and the mean absolute error was 0.18 eV (20% of the mean size) in rev-vdW-DF2, 0.33 (37%) in r²SCAN+rVV10, 0.18 (21%) in optB88-vdW and 0.27 (30%) in RPBE. These are too few for a pass.", "A lower arrangement may exist. A fragment that is no step's reactant has seldom had such a start.", "Of 161 random states and tops on covered faces, a search twice as long from another seed found one lower by over 0.1 eV for 29 (18%), by 1.12 eV at most, and only a higher one for 25. It found one for 1 of the 2 that had none.", "In 14 random cases with no spin in the narrower cells, VASP's r²SCAN+rVV10 gave the saddles' heights over their two ends within 0.008 eV of this program's on average (1.0% of their mean size), and 0.04 eV at worst."], "search": "The learned potential PET-MAD relaxed 32 starts, and then 16 changes to the lowest. Another learned potential relaxed the lowest again, with more starts. DFT relaxed 4 of the proposed structures.", "reaction": "SiH4(g) → SiH3* + 0.5 H2(g)", "its_energy_eV": {"covered": {"rev-vdW-DF2": -0.66, "r²SCAN+rVV10": -0.74, "optB88-vdW": -0.67, "RPBE": -0.32, "range": "0.42 eV, 70% of their mean size (0.08 eV without RPBE)", "signs": "agree"}, "clean": {"rev-vdW-DF2": -1.14, "r²SCAN+rVV10": -1.26, "optB88-vdW": -1.03, "RPBE": -0.59}}, "rise_from_the_clean_face_eV": {"rev-vdW-DF2": 0.48, "r²SCAN+rVV10": 0.52, "optB88-vdW": 0.35, "RPBE": 0.26, "range": "0.26 eV, 65% of their mean size (0.17 eV without RPBE)", "signs": "agree"}, "in_rev-vdW-DF2": {"bonded": "Si to 1 Si", "bonded_on_the_clean_face": "Si to 2 Rh; H to 1 Rh", "bonds_to_the_slab_Å": {"Si1–Si(l)": [2.36]}, "own_bonds_Å": {"Si1–H2": 1.5, "Si1–H3": 1.5, "Si1–H4": 1.49}, "bader_charge_e": 0.09, "bader_charges_e": {"Si1": 2.02, "H2": -0.64, "H3": -0.65, "H4": -0.64}, "work_function_eV": {"the_layer_alone": 4.66, "with_it": 4.59}, "wavenumbers_cm-1": "53 67 70 278 463 484 816 899 907 2130 2146 2153", "structure_Å": "Si1 0.00 0.00 3.82; H2 -1.41 0.20 4.28; H3 0.69 1.32 3.76; H4 0.71 -0.90 4.78; Si(l) -0.01 -0.96 1.67"}, "doubts": ["Some of these results are doubtful; see the notes after them."], "notes_on_the_results": {"doubts": ["In rev-vdW-DF2 1 of 5 starts of SiH3* on the clean face didn't stay as they were. The lowest of those became SiH2* + H*, 0.12 eV below the given state, which may be short-lived."]}, "run_times": ["a search for a fragment's layers with the learned potential PET-MAD (132 atoms): 6,828 s on 16 vCPUs (AMD EPYC).", "anneals by molecular dynamics, and relaxations with a learned potential, and not DFT (116 atoms): 104 s on one shared H100.", "relaxations with a learned potential, and not DFT, 2 runs (116 to 120 atoms): 1 to 12 s each on one shared H100.", "rev-vdW-DF2 relaxation of a slab in our DFT code, 8 runs (116 to 120 atoms): 104 to 394 s each on 16 vCPUs (AMD EPYC, Intel Xeon).", "rev-vdW-DF2 single point on a slab in our DFT code, with a search for lower electronic states, 4 runs (116 to 120 atoms): 42 to 351 s each on 16 vCPUs (AMD EPYC, Intel Xeon).", "a search for a fragment's poses with the learned potential PET-MAD (120 atoms): 188 s on 16 vCPUs (Intel Xeon).", "r²SCAN+rVV10 single point on a slab in our DFT code, with a search for lower electronic states, 2 runs (116 to 120 atoms): 243 to 269 s each on 16 vCPUs (AMD EPYC, Intel Xeon).", "optB88-vdW single point on a slab in our DFT code, with a search for lower electronic states, 2 runs (116 to 120 atoms): 42 to 49 s each on 16 vCPUs (AMD EPYC).", "RPBE single point on a slab in our DFT code, with a search for lower electronic states, 2 runs (116 to 120 atoms): 36 to 37 s each on 16 vCPUs (AMD EPYC, Intel Xeon).", "rev-vdW-DF2 force constants of an adsorbate by finite differences in our DFT code (120 atoms): 516 s on 16 vCPUs (AMD EPYC)."]}